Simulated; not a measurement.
{"material": "amorphous Ta₅₃La₂₁Si₁₈Ti₈ oxide", "nominal_atomic_percent": {"La": 6.65, "O": 68.35, "Si": 5.7, "Ta": 16.77, "Ti": 2.53}, "how_its_cells_were_made": "The learned potential PET-MAD-S 1.6 cooled 6 melts of about 100 atoms (starting temperature 4000 to 4400 K) at 88 to 96 K/ps, with its pressure corrected to DFT's, to 45% of their starting temperature, and then to 300 K in a few ps. VASP, in r²SCAN+rVV10 without spin, then relaxed each glass's atoms and volume at 0 K. Springs kept the hot anions from pairing. So fast a quench leaves more disorder than a real glass has, and the composition may really crystallise or unmix.", "cell": "Number 2 of 5. One cell's values scatter about the glass's.", "atoms_in_the_cell": {"La": 7, "O": 69, "Si": 5, "Ta": 17, "Ti": 3}, "structure": {"method": "A learned potential's quench, last relaxed in r²SCAN+rVV10 by our DFT code.", "cubic_cell_side_angstrom": 11.199, "positions_angstrom": {"La": [[4.63, 7.58, 10.0], [9.02, 0.81, 3.54], [1.57, 4.91, 3.9], [8.37, 9.36, 0.45], [0.72, 4.83, 8.04], [0.56, 8.33, 5.36], [7.27, 8.27, 5.35]], "O": [[4.75, 9.46, 0.13], [9.58, 7.21, 4.7], [7.96, 7.27, 7.29], [10.87, 8.72, 3.23], [0.33, 2.54, 8.36], [4.21, 7.53, 2.46], [9.14, 2.7, 2.33], [5.58, 4.41, 6.53], [6.14, 10.29, 7.3], [7.81, 4.82, 1.42], [0.52, 3.81, 1.87], [5.86, 4.35, 3.93], [9.07, 8.91, 9.08], [3.39, 3.52, 4.97], [7.23, 1.59, 7.65], [4.19, 8.95, 6.12], [2.16, 9.26, 1.68], [9.85, 5.96, 8.9], [5.12, 6.99, 5.14], [4.35, 0.24, 5.33], [9.84, 6.36, 2.21], [7.37, 2.72, 11.04], [0.13, 0.02, 3.69], [9.0, 2.61, 9.0], [10.98, 8.76, 0.72], [1.53, 0.43, 1.19], [2.76, 2.6, 10.92], [0.55, 6.46, 10.57], [11.15, 2.01, 11.12], [2.74, 2.54, 2.58], [2.47, 10.69, 7.08], [2.22, 8.94, 10.44], [2.58, 7.08, 4.96], [9.88, 10.95, 1.53], [7.53, 2.96, 5.57], [7.11, 5.44, 9.8], [6.84, 8.19, 10.03], [5.28, 3.39, 1.35], [8.59, 0.25, 10.26], [5.47, 1.77, 3.63], [0.47, 8.92, 7.72], [7.01, 0.08, 4.89], [7.07, 11.01, 2.07], [2.97, 5.39, 7.02], [3.01, 6.6, 0.35], [4.64, 1.92, 7.38], [5.43, 9.35, 3.83], [9.62, 0.59, 7.77], [4.17, 0.06, 1.91], [10.05, 4.61, 0.01], [2.53, 9.67, 4.49], [10.23, 4.53, 3.97], [2.82, 3.25, 8.25], [0.27, 10.87, 9.2], [1.26, 6.7, 2.36], [9.73, 4.14, 6.85], [9.91, 1.71, 5.51], [5.36, 5.96, 0.67], [8.26, 8.49, 2.82], [5.55, 1.01, 9.76], [5.31, 6.86, 7.93], [7.76, 5.55, 5.27], [5.08, 3.63, 9.86], [0.25, 5.9, 5.97], [9.04, 7.11, 10.93], [2.99, 0.04, 9.82], [2.91, 8.14, 8.11], [9.51, 9.5, 6.16], [3.54, 5.03, 2.53]], "Si": [[4.02, 6.21, 1.56], [6.67, 4.36, 5.32], [3.33, 10.28, 5.76], [9.6, 7.66, 3.11], [10.17, 6.05, 10.5]], "Ta": [[4.54, 3.28, 3.04], [5.63, 11.1, 3.16], [8.0, 7.02, 9.1], [9.69, 4.39, 1.91], [1.29, 7.61, 0.78], [3.25, 10.39, 0.47], [0.31, 10.32, 2.13], [6.52, 4.42, 0.15], [10.0, 9.91, 7.87], [8.95, 2.41, 6.84], [1.55, 2.37, 1.1], [4.01, 2.24, 9.39], [3.95, 7.04, 6.75], [7.39, 1.5, 9.67], [5.98, 0.61, 6.44], [10.56, 1.48, 9.45], [1.95, 9.82, 8.74]], "Ti": [[3.95, 8.13, 4.13], [3.92, 3.66, 6.68], [9.68, 5.4, 5.4]]}}, "density": {"method": "The volume that VASP's r²SCAN+rVV10 gave after the learned potential's quench.", "known_error": "It was 4% from the measured density (root mean square) in 45 oxide glasses and dense films.", "g_per_cm3": 6.43}, "thermal_conductivity": {"method": "Calculated by the harmonic theory of Allen and Feldman, in r²SCAN+rVV10 without spin, by our plane-wave PAW DFT code. That relaxed the cell's atoms again at its volume, to 0.003 eV/Å, and found its force constants by perturbation theory, at 500 eV and Γ. They were interpolated to 4×4×4 wavevectors, with the long-ranged forces of the Born charges. A mode's diffusivity sums its couplings to the others by the heat flux, and we gave that sum's delta function a Gaussian's standard deviation of 1.1 meV, which is four spacings of the lower half of the modes. The modes have Bose–Einstein statistics, and the structure is frozen at every temperature. Anharmonicity, the long free paths of sound waves, any electrons' heat and a film's interfaces are left out.", "known_error": "It usually reads low, and it failed its check on films. For about 55 bulk oxide glasses at room temperature, it gave a median 0.8 of the measured value, and 0.65 to 1.1 for eight in ten. About a quarter of those were measured as diffusivities, which we multiplied by our own heat capacities. For 19 oxide and nitride films the median was 0.8 too, but that range was 0.5 to 1.6, and it predicted the changes between one laboratory's films no better than assuming none. In–Zn and In–Ga–Zn oxides read 0.45 to 0.75, and no oxide of Hf or Zr could be checked. Other temperatures are nearly unchecked, and the cold values can be much lower still, as Si₃N₄'s was at 100 K.", "at_300_k_w_per_m_k": 0.624, "along_x_y_and_z_at_300_k_w_per_m_k": [0.629, 0.613, 0.631], "by_temperature_w_per_m_k": {"100 K": 0.324, "150 K": 0.436, "200 K": 0.518, "250 K": 0.579, "300 K": 0.624, "400 K": 0.684, "500 K": 0.719, "600 K": 0.741}}, "dielectric_response": {"method": "Perturbation theory in r²SCAN+rVV10 by our DFT code, on a shifted 2×2×2 mesh, with the ions' part from the harmonic modes at Γ. One soft mode can dominate that part in a cell.", "known_error": "These weren't themselves checked against measurements. In 356 oxide cells both constants were a median 2% above those of a method in VASP, whose static constant erred by about 25% against measured oxides. That one was 1.6 to 1.8 times too high for five of nine films with much La or Zr, and only 0.4 to 0.6 of the four highest measured constants, those of Nb₂O₅, SrTa₂O₆, LaLuO₃ and a bismuth borate.", "electronic_dielectric_constant": 3.97, "static_dielectric_constant": 18.9, "mean_born_charges_e": {"La": 4.43, "O": -2.31, "Si": 3.56, "Ta": 5.73, "Ti": 4.46}}, "notes_on_the_results": {"remarks": ["One melt gave no relaxation. The relaxation stalled."]}, "run_times": ["r²SCAN+rVV10 relaxation, perturbation theory with a field and Allen–Feldman sums in our DFT code (101 atoms): 661 s on 16 vCPUs (AMD EPYC)."]}